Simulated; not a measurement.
{"formula": "Rb3Ba2NpSe6", "space_group": "C2/m", "property": "Mössbauer parameters", "of": {"nucleus": "237Np"}, "method": {"name": "r²SCAN+rVV10", "program": "dft", "known_error": "In our tests its isomer shifts missed 6 measured ones by 6 mm/s on average, of a range of 92."}, "notes": ["The parameters are for atoms at rest. They are calculated with harder PAW data than usual. Velocities are for the γ ray of 59.54 keV. The coupling is eQVzz, for the ground level's tabulated quadrupole moment Q of +3886 mb (Stone, IAEA, INDC(NDS)-0833, 2021).", "The isomer shift is against NpAl₂, from the density at the nucleus by a straight line that is fitted to the measured shifts of 6 sites. So few sites, of which only one is in a metal, make the known error itself unsure. The one of Np(VI) was missed by 16 mm/s when it was left out of the fit. We haven't compared this nucleus's calculated couplings with measured ones.", "Spin–orbit coupling is left out, which can move the gradients at and beside Np. In our tests it moved some heavy elements' by next to nothing, and Bi's in Bi₂Se₃ by over half.", "The gradients are those of the magnetic state, whose order, uneven filling of the orbitals or slight distortion can give a site a gradient or an asymmetry that the structure's symmetry forbids.", "The remaining notes are on the crystal's structure and ground state.", "A partly filled 5f shell has several states in r²SCAN, and a calculation can end in one that is up to 0.1 eV per atom above the lowest, with another gap and another ranking of the magnetic orders.", "The ground state's moments on neptunium are the spins alone, without the orbital moments that spin–orbit coupling brings. The real moments on neptunium, and their order, may be quite different, or they may vanish.", "r²SCAN puts the filled 5f levels of neptunium too high and the empty ones too low, so the real gap may be much wider than r²SCAN's.", "r²SCAN+rVV10 can choose the wrong magnetic order, or give one to a crystal that really has none."], "caution": "The crystal's structure or ground state is in some doubt; see the notes after the results.", "structure": {"cell": {"a": 7.907, "b": 13.716, "c": 8.228, "beta": 109.01}, "sites": [["Rb", "2a", 0, 0, 0], ["Rb", "4g", 0, 0.326, 0], ["Ba", "4h", 0, 0.1662, 0.5], ["Np", "2d", 0, 0.5, 0.5], ["Se", "4i", 0.2827, 0, 0.7065], ["Se", "8j", 0.214, 0.3541, 0.7059]], "relaxed_in": "r²SCAN+rVV10", "starting_structure": "a calculated one from the Alexandria database"}, "values": {"sites": {"Np": {"isomer_shift_mm_per_s": -12, "quadrupole_coupling_mm_per_s": null}}}, "ground_state": {"method": "r²SCAN+rVV10", "program": "dft", "energy_above_hull_meV_per_atom": 31, "magnetic_order": "antiferromagnetic"}, "notes_on_the_results": {"notes": ["At Np the calculation gives a quadrupole coupling eQVzz of +13.41 mm/s, from Vzz = +6.85 at 56° to its shortest bond (to Se) and η = 0.28, with Vzz in 10²¹ V/m².", "No quadrupole coupling is given as a value, since the f shell may be partly filled, and this calculation can't be relied on for which of its orbitals are filled.", "No hyperfine field is given, since at Np it usually comes mostly from the 5f electrons' orbital moment, which needs spin–orbit coupling.", "The remaining notes are on the crystal's structure and ground state.", "In its magnetic order, a distortion strains the crystal by up to 0.4% and shifts atoms by up to 0.01 Å, which is averaged out in the structure that is given."]}, "run_times": {"this_property": ["r²SCAN+rVV10 single point with electric field gradients (24 atoms, 48 k-points, spin-polarised, 800 eV cutoff): 5.9 min on 32 vCPUs (Intel Xeon)."]}}